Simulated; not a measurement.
{"formula": "Ca4GeN4", "space_group": "P2_1/c", "property": "point defect", "of": {"defect": "Sm on Ca's site", "site": ["Ca", "4e", 0.0476, 0.0766, 0.3793]}, "method": {"name": "HSE06 supercell at one k-point, with the atoms held where r²SCAN left them after a search in PBEsol, and corrected for its size, with the 4f electrons of Sm held in the core, as many as Sm³⁺ has", "program": "VASP 6.6.1, with our DFT code for the band gap and the permittivities, and pydefect 0.10.1 for the correction", "known_error": "This sort of defect wasn't checked systematically, but donors' levels deeper than 0.1 eV were 0.3 eV from measured ones on average, and anion vacancies' 0.5 eV; any level at which the 4f shell of Sm gains or loses an electron is missing, and so is any charge that needs one."}, "notes": ["Only the nearest neighbours are listed, so longer bonds may be left out.", "The remaining notes are on the crystal's structure and ground state.", "The gap in r²SCAN is typically 20 to 30% too narrow, by our tests."], "caution": "Some of these results are doubtful; see the notes after them.", "values": {"host_band_gap_eV": 2.46, "stable_charges": [1, 0], "transition_levels": [{"charges": "+1/0", "above_valence_band_eV": 2.43, "below_conduction_band_eV": 0.02, "kind": "shallow donor"}]}, "structure": {"cell": {"a": 9.232, "b": 6.027, "c": 11.107, "beta": 116.35}, "sites": [["Ca", "4e", 0.0476, 0.0766, 0.3793], ["Ca", "4e", 0.155, 0.0837, 0.1547], ["Ca", "4e", 0.3533, 0.656, 0.2303], ["Ca", "4e", 0.4222, 0.2443, 0.4557], ["Ge", "4e", 0.2304, 0.6405, 0.4473], ["N", "4e", 0.0884, 0.7466, 0.5144], ["N", "4e", 0.1643, 0.0846, 0.8135], ["N", "4e", 0.3024, 0.612, 0.8839], ["N", "4e", 0.4036, 0.5188, 0.6096]], "relaxed_in": "r²SCAN", "starting_structure": "a measured one from the Crystallography Open Database"}, "ground_state": {"method": "r²SCAN", "program": "our DFT code", "energy_above_hull_meV_per_atom": 0, "magnetic_order": "none"}, "notes_on_the_results": {"notes": ["Charges from +1 to −1 were calculated, in a supercell of 72 atoms whose images lie 11.0 Å apart. There, at one mean-value k-point, away from Γ, VASP relaxed twelve defect structures with PBEsol, and then, with r²SCAN, the best at each charge that the defect held. A relaxation stops, often at its first step in the second functional, once it is predicted to gain under 4 meV more in the first or 8 meV in the second, and that gain is counted. One that runs out of steps may have up to 50 meV left. The size correction (after Kumagai and Oba) uses a static permittivity of 13.9 to 17.0 by axis. Of three sites it is on the one that is lowest at a charge of +1, by 0.27 and 0.33 eV in PBEsol. Its other charges were started only there, and on another site its levels may differ. Of the four sites that Ca has, only three were calculated.", "VASP then ran HSE06 on two of the defect's structures and on the perfect cell, with the atoms held. Those are the states that were stable in r²SCAN or might become so, and the hybrid hasn't tested any other charge. The valence-band top is the perfect cell's highest level, moved by r²SCAN's step from its k-point to the true top, and the gap of 2.5 eV is HSE06's by our DFT code.", "As the Fermi level rises through the gap, the defect's charge goes from +1 to 0. (+1/0) is shallow: no deeper state of its electron was found, and a hydrogen-like model with a calculated band mass of 0.39 free-electron masses binds it by roughly 0.024 eV. No negative state was found to be stable in the gap.", "Counting from the valence-band top, the study from r²SCAN's energies, in the same gap, has (+1/0) shallow, about 0.024 eV from the conduction-band bottom by a hydrogen-like model.", "At a charge of +1, it has 5 N at 2.31 to 2.57 Å, where Ca had 5 N at 2.33 to 2.59 Å.", "In HSE06 some of the charge is in a band at a charge of 0, so that state is left out.", "The 4f electrons of Sm are held in the core, so any band edge, level or trapping that they would bring is left out. At a charge of −1 the extra electrons spread widely from each of the search's usual starting structures that settled in PBEsol, whose conduction band lies too low. So four distorted starting structures were relaxed again at a k-point where that band lies 0.43 eV higher. None gave a settled structure with those electrons localised in the gap. A DX centre isn't ruled out.", "These further numbers aren't settled. A state at a charge of 0 isn't counted, since some of the charge is in a band. If it is counted, then by HSE06's own states, at +1 and 0, (+1/0) lies 0.11 eV inside the conduction band. The energy of so spread an electron depends on the cell. At its one k-point, the perfect crystal's lowest empty level lies 0.45 eV above the conduction-band bottom, and the electron gains up to 0.12 eV by exchange with itself.", "A shallow level's depth isn't the hybrid's own, since the model takes its mass and permittivity from the study in r²SCAN. HSE06 often makes so wide a gap too narrow, by a few tenths of an eV or, in the widest, by over 2 eV, so levels may lie further from one edge or both than is given, and one just inside the true gap may be missed."]}, "run_times": {"this_property": ["Our DFT code, r²SCAN single point (36 atoms, 16 k-points): 25 s on 4 vCPUs (Intel Xeon 6975P-C).", "Our DFT code, HSE06 single point (36 atoms, 16 k-points): 2.5 min on 32 vCPUs (Intel Xeon).", "Our DFT code, r²SCAN single point with band energies (36 atoms, 50 k-points, bands at 4 k-points): 47 s on 4 vCPUs (Intel Xeon 6975P-C).", "Our DFT code, r²SCAN DFPT Γ-point phonons, permittivity and Born charges with their ground state (36 atoms, 36 k-points, further k-points of its own for the field's response): 10 s on one H100 GPU.", "pydefect, finite-size charge corrections, 12 runs: 2 to 3 s each on 4 vCPUs, summing to 32 s.", "Its runs, timed or not, include those on the perfect crystal, and the semilocal search for the defect's structures."]}}